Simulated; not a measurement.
{"formula": "AgSbSO2F6", "space_group": "P2_1/c", "property": "surface energy and band edges", "of": {"face": "(0 1 0)", "termination": "O (out of SO), with F at 0.85 Å, O at 0.94 Å, S (out of SO) at 1.18 Å, 2 F at 2.33 Å, Ag (out of AgSb) at 2.54 Å, Sb (out of AgSb) at 2.67 Å, 2 F at 3.03 Å, O (out of SO) at 4.05 Å, F at 4.50 Å, F at 4.74 Å, F at 4.90 Å, O at 4.99 Å, S (out of SO) at 5.23 Å and 2 F at 6.21 Å beneath it as cut"}, "method": {"name": "r²SCAN on a slab, with HSE06 for the band edges that are marked so", "program": "dft", "known_error": "In our tests on ten faces, ionisation energies were on average 0.4 eV off in HSE06 and 0.8 in r²SCAN, and up to 1.1 and 1.7 too low (MgO), and seven faces' affinities 0.3 and 0.4 eV off on average, and up to 0.9 and 1.2; the surface energy is untested."}, "notes": ["The band edges are the crystal's own, and leave out the face's states in the gap.", "The cut isn't flat, but goes round some atoms.", "The cut breaks 9.6 Ag–F (2.47 to 2.73 Å) and 2.4 Ag–O (2.54 Å) bonds per nm², for the two new faces together.", "The slab is bare and stoichiometric. A learned potential (PET-OMat) chose its cut and starting positions, from which r²SCAN relaxed it, with its middle held. A reconstruction may have been missed.", "The remaining notes are on the crystal's structure and ground state.", "r²SCAN puts Cu's and Ag's filled d levels too high, so such a compound's gap is typically 1 to 2 eV too narrow, and can close.", "With spin–orbit coupling a gap in r²SCAN is usually too narrow, so it needn't be nearer the real one than the gap without."], "caution": "Some of these results are doubtful; see the notes after them.", "values": {"surface_energy_J_per_m2": 0.19, "ionisation_energy_eV": 8.37, "electron_affinity_eV": 5.69, "ionisation_energy_hse06_eV": 9.52, "electron_affinity_hse06_eV": 5.23, "gap_at_face_eV": 2.33, "filled_surface_states_above_valence_top_eV": 0.35, "tensile_surface_stress_averaged_over_directions_N_per_m": 0.2, "outer_atoms_move_out_from_slab_middle_A": {"O": 0.76}}, "structure": {"cell": {"a": 7.535, "b": 8.099, "c": 13.231, "beta": 123.58}, "sites": [["Ag", "4e", 0.2068, 0.2426, 0.4666], ["Sb", "4e", 0.132, 0.7407, 0.3742], ["S", "4e", 0.5019, 0.575, 0.7259], ["O", "4e", 0.3639, 0.0459, 0.6449], ["O", "4e", 0.4174, 0.0707, 0.1508], ["F", "4e", 0.0789, 0.6925, 0.4958], ["F", "4e", 0.0698, 0.5344, 0.881], ["F", "4e", 0.1588, 0.2008, 0.2479], ["F", "4e", 0.1745, 0.714, 0.7481], ["F", "4e", 0.2005, 0.5146, 0.3747], ["F", "4e", 0.4245, 0.7188, 0.9928]], "relaxed_in": "r²SCAN", "starting_structure": "a calculated one from the Materials Project", "slab": {"atoms": 132, "thickness_A": 24.3, "surface_cell": {"a": 7.53, "b": 11.03, "gamma": 91.1}}}, "ground_state": {"method": "r²SCAN", "program": "dft", "energy_above_hull_meV_per_atom": 1, "magnetic_order": "none"}, "notes_on_the_results": {"notes": ["Relaxing moves O atoms by up to 1.9 Å, so the values are of a face that has rearranged, and may no longer end as it was cut.", "The values leave out spin–orbit coupling, which takes the crystal's gap from 2.68 to 2.55 eV, and can move both band edges.", "Another cut of this face gives 0.14 J/m².", "The remaining notes are on the crystal's structure and ground state.", "The ground state's band edges weren't searched for again with spin–orbit coupling, so its gap with that may be too wide."]}, "run_times": {"this_property": ["The learned potential PET-OMat, first guess at the structure, which DFT may not use (44 atoms): 17 s on 4 vCPUs (AMD EPYC).", "The learned potential PET-OMat, screening and relaxations of candidate slabs, 5 runs: from 2.7 min (at most 128 atoms, 1 face) to 10 min (at most 128 atoms, 7 faces) on 16 vCPUs (AMD EPYC), summing to 30 min.", "r²SCAN relaxation in a fixed cell, 9 runs (cell with vacuum): from 1.7 min (44 atoms, 6 k-points, 17 steps) to 6.8 min (132 atoms, 4 k-points, 13 steps) on 16 vCPUs (Intel Xeon), summing to 31 min.", "r²SCAN single point, 15 runs: from 9 s (44 atoms, 18 k-points) to 2.7 min (132 atoms, 6 k-points, cell with vacuum) on 16 vCPUs (Intel Xeon), summing to 16 min.", "r²SCAN single point with band energies, 5 runs: from 8 s (44 atoms, 18 k-points, bands at 1 k-point) to 4.7 min (132 atoms, 6 k-points, bands at 17 k-points, cell with vacuum) on 16 vCPUs (Intel Xeon), summing to 16 min.", "r²SCAN single point with band energies (44 atoms, 12 k-points, bands at 1 k-point): 41 s on 4 vCPUs (Intel Xeon).", "HSE06 single point with band energies (44 atoms, 18 k-points, bands at 3 k-points): 64 s on 32 vCPUs (Intel Xeon).", "HSE06 single point, 3 runs (88 atoms, 4 k-points, cell with vacuum): 3.4 to 5.4 min each on 16 vCPUs (Intel Xeon), summing to 13 min.", "Together these used 29 vCPU-hours.", "These runs were for 5 cuts of its faces together."]}}